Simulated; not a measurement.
{"series": "Ions by the loss of Cl from MHCl4, in the gas", "what_changes": "the central atom, M", "about": "These values are gathered from the members' own records, and the series may have further members that aren't given here. A pair of members is compared in the methods that have both. The methods disagree on it if two put it in opposite orders, each by more than any stated margin, and it's otherwise too close to tell if one is within that margin. Signs are counted likewise. A percentage is null where the mean size is within the margin. Agreement between methods doesn't show that they're right.", "quantities": [{"quantity": "the threshold at 0 K of dissociative attachment, with the electron on what is lost, in eV", "methods_and_checks": ["A threshold is the least energy that an electron has to bring for the parts at rest, with no barrier or resonance calculated, and a negative one means that the step gives out energy. Single points in PySCF, in a triple-zeta basis with diffuse functions (quadruple zeta for CCSD(T)), on ωB97X-D3(BJ) structures, with a shared spin–orbit shift and, unless the value is vertical, zero-point energy. A member may never have been made. Each ion has the lowest form that any start reached. Other isomers weren't searched for, and may lie lower. Thresholds of attachment aren't checked against measurements."], "members": [{"member": "e⁻ + TaHCl4 → TaHCl3 + Cl⁻", "ωB97M-V": 0.29, "PBE0-D3(BJ)": 0.48, "r²SCAN-D4": 0.55, "B2GP-PLYP-D3(BJ)": 0.54, "CCSD(T)": 0.43}, {"member": "e⁻ + MoHCl4 → MoHCl3 + Cl⁻", "ωB97M-V": -1.4, "PBE0-D3(BJ)": -1.18, "r²SCAN-D4": -1.05, "B2GP-PLYP-D3(BJ)": -1.11, "CCSD(T)": -1.25}, {"member": "e⁻ + WHCl4 → WHCl3 + Cl⁻", "ωB97M-V": -0.78, "PBE0-D3(BJ)": -0.57, "r²SCAN-D4": -0.49, "B2GP-PLYP-D3(BJ)": -0.52, "CCSD(T)": -0.67}], "agreement": {"margin": 0.05, "all methods": {"on_each_member's_sign": {"agree": 3, "disagree": 0}, "on_each_pair's_order": {"agree": 3, "disagree": 0}}, "PBE0-D3(BJ) against ωB97M-V": {"on_each_member's_sign": {"agree": 3, "disagree": 0}, "on_each_pair's_order": {"agree": 3, "disagree": 0}, "mean_difference": 0.207, "mean_absolute_difference_as_percent_of_the_mean_size": 25.1, "mean_absolute_difference_in_changes_between_members_as_percent_of_their_mean_size": 1.8}, "r²SCAN-D4 against ωB97M-V": {"on_each_member's_sign": {"agree": 3, "disagree": 0}, "on_each_pair's_order": {"agree": 3, "disagree": 0}, "mean_difference": 0.3, "mean_absolute_difference_as_percent_of_the_mean_size": 36.4, "mean_absolute_difference_in_changes_between_members_as_percent_of_their_mean_size": 5.3}, "B2GP-PLYP-D3(BJ) against ωB97M-V": {"on_each_member's_sign": {"agree": 3, "disagree": 0}, "on_each_pair's_order": {"agree": 3, "disagree": 0}, "mean_difference": 0.267, "mean_absolute_difference_as_percent_of_the_mean_size": 32.4, "mean_absolute_difference_in_changes_between_members_as_percent_of_their_mean_size": 2.4}, "CCSD(T) against ωB97M-V": {"on_each_member's_sign": {"agree": 3, "disagree": 0}, "on_each_pair's_order": {"agree": 3, "disagree": 0}, "mean_difference": 0.133, "mean_absolute_difference_as_percent_of_the_mean_size": 16.2, "mean_absolute_difference_in_changes_between_members_as_percent_of_their_mean_size": 2.4}}}, {"quantity": "the threshold at 0 K of dissociative ionisation, in eV", "methods_and_checks": ["A threshold is the least energy that an electron has to bring for the parts at rest, with no barrier or resonance calculated, and a negative one means that the step gives out energy. Single points in PySCF, in a triple-zeta basis with diffuse functions (quadruple zeta for CCSD(T)), on ωB97X-D3(BJ) structures, with a shared spin–orbit shift and, unless the value is vertical, zero-point energy. A member may never have been made. Each ion has the lowest form that any start reached. Other isomers weren't searched for, and may lie lower. The check that follows covers only the members that are marked as within it. On 16 measured thresholds of dissociative ionisation (of halomethanes, three hydrides and three carbonyls), ωB97M-V is off by a mean of 0.25 eV (2.1%), which passes the limit of 3% that was set beforehand, as do its trends."], "members": [{"member": "e⁻ + TaHCl4 → TaHCl3⁺ + Cl + 2 e⁻", "ωB97M-V": 11.31, "PBE0-D3(BJ)": 11.35, "r²SCAN-D4": 11.39, "B2GP-PLYP-D3(BJ)": 11.31, "CCSD(T)": 11.29}, {"member": "e⁻ + MoHCl4 → MoHCl3⁺ + Cl + 2 e⁻", "ωB97M-V": 11.21, "PBE0-D3(BJ)": 11.25, "r²SCAN-D4": 11.27, "B2GP-PLYP-D3(BJ)": 11.15, "CCSD(T)": 11.16}, {"member": "e⁻ + WHCl4 → WHCl3⁺ + Cl + 2 e⁻", "ωB97M-V": 11.13, "PBE0-D3(BJ)": 11.16, "r²SCAN-D4": 11.17, "B2GP-PLYP-D3(BJ)": 11.1, "CCSD(T)": 11.08}], "agreement": {"margin": 0.05, "all methods": {"on_each_member's_sign": {"agree": 3, "disagree": 0}, "on_each_pair's_order": {"agree": 2, "disagree": 0, "too_close_to_tell": 1}}, "PBE0-D3(BJ) against ωB97M-V": {"on_each_member's_sign": {"agree": 3, "disagree": 0}, "on_each_pair's_order": {"agree": 3, "disagree": 0}, "mean_difference": 0.0367, "mean_absolute_difference_as_percent_of_the_mean_size": 0.3, "mean_absolute_difference_in_changes_between_members_as_percent_of_their_mean_size": 5.6}, "r²SCAN-D4 against ωB97M-V": {"on_each_member's_sign": {"agree": 3, "disagree": 0}, "on_each_pair's_order": {"agree": 3, "disagree": 0}, "mean_difference": 0.06, "mean_absolute_difference_as_percent_of_the_mean_size": 0.5, "mean_absolute_difference_in_changes_between_members_as_percent_of_their_mean_size": 22.2}, "B2GP-PLYP-D3(BJ) against ωB97M-V": {"on_each_member's_sign": {"agree": 3, "disagree": 0}, "on_each_pair's_order": {"agree": 2, "disagree": 0, "too_close_to_tell": 1}, "mean_difference": -0.03, "mean_absolute_difference_as_percent_of_the_mean_size": 0.3, "mean_absolute_difference_in_changes_between_members_as_percent_of_their_mean_size": 33.3}, "CCSD(T) against ωB97M-V": {"on_each_member's_sign": {"agree": 3, "disagree": 0}, "on_each_pair's_order": {"agree": 3, "disagree": 0}, "mean_difference": -0.04, "mean_absolute_difference_as_percent_of_the_mean_size": 0.4, "mean_absolute_difference_in_changes_between_members_as_percent_of_their_mean_size": 16.7}}}, {"quantity": "the threshold at 0 K of dissociative attachment, with the electron on what remains, in eV", "methods_and_checks": ["A threshold is the least energy that an electron has to bring for the parts at rest, with no barrier or resonance calculated, and a negative one means that the step gives out energy. Single points in PySCF, in a triple-zeta basis with diffuse functions (quadruple zeta for CCSD(T)), on ωB97X-D3(BJ) structures, with a shared spin–orbit shift and, unless the value is vertical, zero-point energy. A member may never have been made. Each ion has the lowest form that any start reached. Other isomers weren't searched for, and may lie lower. Thresholds of attachment aren't checked against measurements."], "members": [{"member": "e⁻ + TaHCl4 → TaHCl3⁻ + Cl", "ωB97M-V": 2.15, "PBE0-D3(BJ)": 2.36, "r²SCAN-D4": 2.55, "B2GP-PLYP-D3(BJ)": 2.48, "CCSD(T)": 2.3}, {"member": "e⁻ + MoHCl4 → MoHCl3⁻ + Cl", "note": "CCSD(T) is unsure, since its triples move it by 0.70 eV for this value.", "ωB97M-V": -0.39, "PBE0-D3(BJ)": -0.07, "r²SCAN-D4": 0.23, "B2GP-PLYP-D3(BJ)": 0.02, "CCSD(T)": -0.21}, {"member": "e⁻ + WHCl4 → WHCl3⁻ + Cl", "ωB97M-V": 0.87, "PBE0-D3(BJ)": 1.13, "r²SCAN-D4": 1.36, "B2GP-PLYP-D3(BJ)": 1.21, "CCSD(T)": 0.95}], "agreement": {"margin": 0.05, "all methods": {"on_each_member's_sign": {"agree": 2, "disagree": 1}, "on_each_pair's_order": {"agree": 3, "disagree": 0}}, "PBE0-D3(BJ) against ωB97M-V": {"on_each_member's_sign": {"agree": 3, "disagree": 0}, "on_each_pair's_order": {"agree": 3, "disagree": 0}, "mean_difference": 0.263, "mean_absolute_difference_as_percent_of_the_mean_size": 23.2, "mean_absolute_difference_in_changes_between_members_as_percent_of_their_mean_size": 4.3}, "r²SCAN-D4 against ωB97M-V": {"on_each_member's_sign": {"agree": 2, "disagree": 1}, "on_each_pair's_order": {"agree": 3, "disagree": 0}, "mean_difference": 0.503, "mean_absolute_difference_as_percent_of_the_mean_size": 44.3, "mean_absolute_difference_in_changes_between_members_as_percent_of_their_mean_size": 8.7}, "B2GP-PLYP-D3(BJ) against ωB97M-V": {"on_each_member's_sign": {"agree": 2, "disagree": 0, "too_close_to_tell": 1}, "on_each_pair's_order": {"agree": 3, "disagree": 0}, "mean_difference": 0.36, "mean_absolute_difference_as_percent_of_the_mean_size": 31.7, "mean_absolute_difference_in_changes_between_members_as_percent_of_their_mean_size": 3.1}, "CCSD(T) against ωB97M-V": {"on_each_member's_sign": {"agree": 3, "disagree": 0}, "on_each_pair's_order": {"agree": 3, "disagree": 0}, "mean_difference": 0.137, "mean_absolute_difference_as_percent_of_the_mean_size": 12.0, "mean_absolute_difference_in_changes_between_members_as_percent_of_their_mean_size": 3.9}}}]}